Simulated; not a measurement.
{"formula": "Pr3Pd6Sb5", "space_group": "Pmmn", "property": "electric field gradients and quadrupole couplings", "method": {"name": "r²SCAN", "program": "our DFT code", "known_error": "In our tests on 74 crystals, 83 quadrupole couplings of various elements lay typically 10% from the measured ones, and within 25% four times in five, though small ones can be far off."}, "notes": ["The gradients are for atoms at rest. Vzz is the tensor's principal value of largest size. A coupling is the size of eQVzz/h, for the isotope's tabulated quadrupole moment Q (Stone, IAEA, INDC(NDS)-0833, 2021). A site's number counts its element's sites in the structure's order.", "Spin–orbit coupling is left out, which can move the gradients at and beside Sb. In our tests it moved some heavy elements' by next to nothing, and Bi's in Bi₂Se₃ by over half.", "At Pd1, Pd2, Pd3 and Pd4, a coarser mesh of k-points may change the gradient by up to a quarter, or by 0.04 × 10²¹ V/m² where it is small.", "In our tests on five metals of lanthanides with 4f in the core, each relaxed in both codes, our DFT code's and VASP's gradients at atoms other than the lanthanide and Pt differed by up to a quarter, and small ones and their asymmetries by more.", "Any hyperfine field from the 4f moments of Pr is left out.", "The remaining notes are on the crystal's structure and ground state.", "Pr is calculated as trivalent, with its 4f electrons held in the core, so their moment and levels are left out. Its PAW file is pslibrary's, regenerated with an added f projector that was set by agreement with VASP.", "The ground state's values with spin–orbit coupling are our DFT code's without it, plus the changes that VASP finds in r²SCAN, since our DFT code can't add it with our PAW files that hold 4f electrons in the core."], "caution": "Some of these results are doubtful; see the notes after them.", "values": {"sites": {"Pr1": {"Vzz_1e21_V_per_m2": null}, "Pr2": {"Vzz_1e21_V_per_m2": null}, "Pd1": {"Vzz_1e21_V_per_m2": 1.96, "asymmetry": 0.4, "isotope": "105Pd", "quadrupole_coupling_size_MHz": 31.3, "highest_NQR_line_MHz": 9.12}, "Pd2": {"Vzz_1e21_V_per_m2": -5.23, "asymmetry": 0.6, "isotope": "105Pd", "quadrupole_coupling_size_MHz": 83.4, "highest_NQR_line_MHz": 23.6}, "Pd3": {"Vzz_1e21_V_per_m2": 1.7, "asymmetry": 0.29, "isotope": "105Pd", "quadrupole_coupling_size_MHz": 27.1, "highest_NQR_line_MHz": 8.0}, "Pd4": {"Vzz_1e21_V_per_m2": -2.49, "asymmetry": 0.06, "isotope": "105Pd", "quadrupole_coupling_size_MHz": 39.7, "highest_NQR_line_MHz": 11.9}, "Sb1": {"Vzz_1e21_V_per_m2": 16.6, "asymmetry": 0.14, "Vzz_axis": "along c", "isotope": "121Sb", "quadrupole_coupling_size_MHz": 218, "highest_NQR_line_MHz": 65.3}, "Sb2": {"Vzz_1e21_V_per_m2": 18.4, "asymmetry": 0.5, "Vzz_axis": "at 66° to its shortest bond (to Pd)", "isotope": "121Sb", "quadrupole_coupling_size_MHz": 241, "highest_NQR_line_MHz": 69.3}, "Sb3": {"Vzz_1e21_V_per_m2": 6.73, "asymmetry": 0.01, "Vzz_axis": "towards a neighbouring Pd", "isotope": "121Sb", "quadrupole_coupling_size_MHz": 88.4, "highest_NQR_line_MHz": 26.5}}}, "structure": {"origin_choice": 2, "cell": {"a": 4.463, "b": 13.489, "c": 10.262}, "sites": [["Pr", "2a", 0.25, 0.25, 0.2434], ["Pr", "4e", 0.25, 0.5774, 0.2468], ["Pd", "2b", 0.25, 0.75, 0.0117], ["Pd", "2b", 0.25, 0.75, 0.4802], ["Pd", "4e", 0.25, 0.0867, 0.9943], ["Pd", "4e", 0.25, 0.5681, 0.6064], ["Sb", "2a", 0.25, 0.25, 0.8402], ["Sb", "4e", 0.25, 0.1225, 0.5207], ["Sb", "4e", 0.25, 0.586, 0.8614]], "relaxed_in": "r²SCAN", "starting_structure": "a calculated one from the Materials Project"}, "ground_state": {"method": "r²SCAN", "program": "our DFT code", "energy_above_hull_meV_per_atom": 0, "magnetic_order_without_4f_moments": "none"}, "notes_on_the_results": {"notes": ["In 10²¹ V/m², Vzz comes out as +2.75 (asymmetry 0.79) at Pr1 and +1.89 (asymmetry 0.72) at Pr2. That isn't given as a value, since the 4f electrons are frozen as a round shell, which leaves out their own gradient.", "By Löwdin's projections, Sb1's p orbital along the axis of Vzz holds 1.08 electrons, and the two across it 1.23 each on average; Sb2's p orbital along the axis of Vzz holds 1.07 electrons, and the two across it 1.24 each on average; Sb3's p orbital along the axis of Vzz holds 1.17 electrons, and the two across it 1.24 each on average. These counts move charge from anions to cations, so they compare only between sites with like neighbours, and to about 0.03 electron. In our tests an imbalance of under 0.2 electron followed the gradient poorly.", "The gradient at Pd1, Pd2, Pd3 and Pd4 is what is left of large parts that cancel. In our repeats of gradients over 0.3 × 10²¹ V/m² that passed our other checks, our DFT code's and VASP's sizes differed by over a quarter at 3 of 36 sites of Pd and 12 of 55 of Pt."]}, "run_times": {"this_property": ["Our DFT code, r²SCAN single point with electric field gradients, 2 runs (28 atoms): 49 s (84 k-points) and 89 s (162 k-points) on 16 vCPUs (Intel Xeon).", "Our DFT code, r²SCAN single point (28 atoms, 144 k-points): 76 s on 16 vCPUs (Intel Xeon).", "Together these used 57 vCPU-minutes."]}}